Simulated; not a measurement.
{"formula": "TiNbSn", "space_group": "I4/mmm", "property": "relaxed structure and formation energy", "method": {"name": "r²SCAN", "program": "dft", "known_error": "On alloys and other crystals with few anions or none in our tests, it missed measured formation enthalpies by 0.05 eV per atom and volumes by 1.5% on average. Its competing phases and elements may have used any of our builds. Put on one zero, their energies agreed within 0.13 meV per atom in nine of ten, but about one magnetic run in fifty ended in another state."}, "notes": ["A learned potential took the relaxation's first steps, and DFT finished it. No distortion of lower symmetry was looked for, except any that an order of spins or orbitals brings, so the crystal may be unstable against one.", "The values with spin–orbit coupling rest on a further run, with no atom moved. All the others leave it out.", "The hull is built from a list of measured and predicted phases of these elements, in the same method. Most of those were relaxed by a learned potential and then loosely by DFT, which in a few left the potential's cell as it was.", "In our tests the cohesive energies of 22 transition metals missed by 0.4 eV per atom on average, and a compound carries its elements' errors in proportion.", "The states at the Fermi level are averaged over about 0.1 eV.", "The formation energy is relative to ω-Ti (lower in r²SCAN than its usual form), bcc Nb and grey Sn.", "r²SCAN puts grey tin, the reference for Sn, about 0.1 eV per atom too far below white tin, the metal (against the real difference in Mehl et al., arXiv:2010.07168). So a metal's formation energy can be about 0.1 eV too high for each Sn atom, as our fit to measured intermetallics also finds, with a wide scatter. That changes its energy above the hull only where elemental Sn is a competing phase."], "values": {"formation_energy_eV_per_atom": -0.289, "energy_above_hull_meV_per_atom": 40, "cohesive_energy_eV_per_atom": 5.08, "band_gap_eV": 0.0, "states_at_fermi_level_per_eV_per_atom": 0.59, "unenhanced_sommerfeld_coefficient_mJ_per_K2_per_mol_of_atoms": 1.39, "density_g_per_cm3": 7.36, "volume_Å3_per_atom": 19.52, "magnetic_order": "none", "formation_energy_with_spin_orbit_eV_per_atom": -0.291, "band_gap_with_spin_orbit_eV": 0.0, "states_at_fermi_level_with_spin_orbit_per_eV_per_atom": 0.6, "dimensions_of_bonding": 3, "is_polar": false, "nearest_neighbours_Å": {"Nb–Nb": 2.81, "Ti–Sn": 2.81}, "neighbours": {"Ti": "5 Sn (1 at 2.81 and 4 at 2.82 Å) and 4 Nb at 3.13 Å", "Nb": "4 Nb at 2.81 Å, 4 Sn at 2.95 Å and 4 Ti at 3.13 Å [cuboctahedron]", "Sn": "5 Ti (1 at 2.81 and 4 at 2.82 Å) and 4 Nb at 2.95 Å"}, "shortest_distances_of_other_pairs_Å": {"Ti–Ti": 3.82, "Sn–Sn": 3.98}, "lowest_mixture_of_other_formulas": [{"formula": "Ti3NbSn2", "space_group": "P-3m1", "share_of_atoms": 0.4, "formation_energy_eV_per_atom": -0.379, "structure_is_by_analogy": true}, {"formula": "Nb3Sn", "space_group": "Pm-3n", "share_of_atoms": 0.356, "formation_energy_eV_per_atom": -0.226, "structure_is_from": "the Materials Project"}, {"formula": "Ti6Sn5", "space_group": "P6_3/mmc", "share_of_atoms": 0.244, "formation_energy_eV_per_atom": -0.397, "structure_is_from": "the Materials Project"}], "energy_above_that_mixture_meV_per_atom": 40}, "structure": {"cell": {"a": 3.977, "c": 14.806}, "sites": [["Ti", "4e", 0, 0, 0.1629], ["Nb", "4c", 0, 0.5, 0], ["Sn", "4e", 0, 0, 0.3525]], "relaxed_in": "r²SCAN", "before_relaxation": {"source": "a guess, made by putting other elements into a known structure and scaling its cell", "space_group": "I4/mmm", "cell": {"a": 3.965, "c": 14.929}, "sites": [["Ti", "4e", 0, 0, 0.1693], ["Nb", "4c", 0, 0.5, 0], ["Sn", "4e", 0, 0, 0.3606]]}}, "notes_on_the_results": {"notes": ["Another structure of this formula, one from OQMD in space group Cmcm, lies 28 meV per atom below the crystal. That structure has a formation energy of −0.318 eV per atom and 18.7 Å³ per atom, and is listed with 6 atoms in its primitive cell. On its own mesh of k-points, that structure's gap is zero in r²SCAN.", "No lower state came from starting with parallel or opposed spins."]}, "run_times": {"relaxation_and_ground_state": ["The learned potential PET-MAD, first guess at the structure, which DFT may not use (6 atoms): 13 s on 4 vCPUs (AMD EPYC).", "r²SCAN single point, 10 runs: from 7 s (6 atoms, 400 k-points, light settings) to 26 s (12 atoms, 196 k-points, spin-polarised, light settings) on 4 vCPUs (Intel Xeon), summing to 2.5 min.", "r²SCAN single point, 2 runs (12 atoms, 200 k-points, spin-polarised, light settings): 11 to 15 s each on 16 vCPUs (Intel Xeon).", "r²SCAN relaxation (6 atoms, 400 k-points, 6 steps): 16 s on 4 vCPUs (Intel Xeon).", "r²SCAN single point with band energies (6 atoms, 400 k-points, bands at 172 k-points): 18 s on 4 vCPUs (Intel Xeon).", "r²SCAN single point with density of states (6 atoms, 144 k-points, 1,152-point k-mesh for the density of states): 11 s on 4 vCPUs (Intel Xeon).", "r²SCAN+SOC single point with density of states (6 atoms, 144 k-points, 1,152-point k-mesh for the density of states): 16 s on 16 vCPUs (Intel Xeon).", "Together these used 25 vCPU-minutes."]}}